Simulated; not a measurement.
{"formula": "Au5Zn3In", "space_group": "P6_3/mcm", "property": "optical response and colour of a metal", "method": {"name": "r²SCAN", "program": "dft", "known_error": "In our tests on 21 metals, its reflectance near 633 nm missed the measured one by 4 percentage points in the median, but by 19 to 28 in copper, TiN and AuAl₂, and in an earlier test by 38 in VN."}, "notes": ["The spectrum is that of independent particles, without local fields or spin–orbit coupling. The free electrons' damping isn't calculated, but taken as 0.1 eV. The transitions between bands are smeared by 0.1 eV, and their lifetimes, which would smooth peaks and dips, are left out.", "A reflectance is a flat surface's at normal incidence, and the colour is that of its mirror reflection in daylight. They and ε are means over polarisations. The film is free-standing and has that mean ε, and the sunlight is AM1.5G. The sphere is far smaller than the wavelength, and a value for a range is a mean over photon energy.", "r²SCAN puts the filled d bands of Au too high, so any transitions from them begin too low, in a true metal by some tenths of an eV.", "The lowest plasmon is taken as the first energy at which ε₁ rises through zero with an ε₂ under 2, or under 5 if that zero is sharp. The strongest peak of energy loss can lie far higher. Over 8 eV ε₁ often grazes zero, so the plasmon can be many eV wide, and another zero could have counted. Its energy hasn't been tested against measurement."], "values": {"unscreened_plasma_energy_of_free_electrons_eV": 6.64, "least_unscreened_plasma_energy_over_polarisations_eV": 6.54, "polarisation_of_plasmon_and_onset": "none, as they are those of the mean ε", "lowest_plasmon_eV": 11.41, "interband_onset_eV": null, "reflectance_percent": {"450 nm": 71, "550 nm": 76, "633 nm": 77, "650 nm": 77}, "permittivity_at_633_nm": {"ε1": -19, "ε2": 16}, "interband_ε2": {"0.5 eV": 112, "0.75 eV": 82, "1 eV": 60, "1.25 eV": 38, "1.5 eV": 19, "2 eV": 15, "3 eV": 7.6, "5 eV": 3.5}, "plasmonic_quality_−ε1/ε2_at_633_nm": 1.2, "colour_CIELAB": {"L*": 90, "a*": 0, "b*": 4, "C*": 4}, "sunlight_absorbed_by_an_opaque_piece_percent": 20, "daylight_through_a_10_nm_film_percent": 24, "width_of_hyperbolic_range_eV": 0.0, "absorption_of_a_small_sphere_in_water_um2_per_um3": {"400 to 700 nm": 15, "700 to 1350 nm": 1.8}, "mean_interband_ε2_from_800_to_2500_nm": 59}, "structure": {"cell": {"a": 7.844, "c": 5.731}, "sites": [["Au", "4d", "1/3", "2/3", 0], ["Au", "6g", 0.3154, 0, 0.25], ["Zn", "6g", 0.642, 0, 0.25], ["In", "2b", 0, 0, 0]], "relaxed_in": "r²SCAN", "starting_structure": "a calculated one from the Alexandria database"}, "ground_state": {"method": "r²SCAN", "program": "dft", "energy_above_hull_meV_per_atom": 85, "magnetic_order": "none"}, "notes_on_the_results": {"notes": ["The free electrons' plasma energy is 6.64 eV (6.7 across c and 6.5 along c). The mean ε₁ first rises through zero at 7.03 eV, but with an ε₂ of 3.8 that is too damped to count as a plasmon. With such a loss a zero counts only if its width is under a fifth of its energy, and this one's width is more than that energy. The lowest zero that is sharp, or has little loss, is the plasmon at 11.41 eV.", "The mean ε₂ of the transitions between bands is already over 1 at 0.3 eV, the lowest energy that is looked at, so no onset is given. A clear window, in which it stays under 1 just above the plasmon, is looked for only where the plasmon lies under 5 eV.", "At 633 nm, by axis, ε is −16 + 18i across c and −23 + 10i along c. Depending on the polarisation, it reflects 72% across c and 86% along c, a contrast of 13 points by the unrounded values.", "Between 0.5 and 5 eV, a small sphere of it in water absorbs with its most prominent peak at 4.64 eV, where its cross-section for each volume is 121 μm² per μm³ and ε is −2.4 + 3.6i. The sphere's plasmon needs ε₁ near −3.5 and a small ε₂.", "From 6.87 eV to 7.36 eV, ε₁ is negative for one polarisation and positive for another. But to count as hyperbolic it has to be larger in size than ε₂ in both, and no such range is 0.05 eV wide. Within that stretch it comes nearest at 7.12 eV, where ε is 0.09 + 3.8i across c and −0.09 + 3.8i along c."]}, "run_times": {"this_property": ["r²SCAN single point with independent-particle optics (18 atoms, 288 k-points, 237 bands, k·p interpolation between the k-points): 6.3 min on 4 vCPUs (Intel Xeon)."]}}